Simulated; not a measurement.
{"formula": "K8O3I2", "space_group": "C2/m", "property": "electric field gradients and quadrupole couplings", "method": {"name": "r²SCAN+rVV10", "program": "dft", "known_error": "In our tests on 74 crystals, 83 quadrupole couplings of various elements lay typically 10% from the measured ones, and within 25% four times in five, though small ones can be far off."}, "notes": ["The gradients are for atoms at rest. Vzz is the tensor's principal value of largest size. A coupling is the size of eQVzz/h, for the isotope's tabulated quadrupole moment Q (Stone, IAEA, INDC(NDS)-0833, 2021). A site's number counts its element's sites in the structure's order.", "Spin–orbit coupling is left out, which can move the gradients at and beside I. In our tests it moved some heavy elements' by next to nothing, and Bi's in Bi₂Se₃ by over half.", "The remaining notes are on the crystal's structure and ground state.", "The gap in r²SCAN+rVV10 is typically 20 to 30% too narrow, by our tests."], "structure": {"cell": {"a": 16.294, "b": 8.154, "c": 6.963, "beta": 108.78}, "sites": [["K", "4i", 0.0826, 0, 0.3938], ["K", "4i", 0.3981, 0, 0.4994], ["K", "8j", 0.0866, 0.2125, 0.8763], ["O", "2a", 0, 0, 0], ["O", "4h", 0, 0.2574, 0.5], ["I", "4i", 0.2725, 0, 0.8267]], "relaxed_in": "r²SCAN+rVV10", "starting_structure": "a calculated one from the Alexandria database"}, "values": {"sites": {"K1": {"Vzz_1e21_V_per_m2": 2.75, "asymmetry": 0.22, "isotope": "39K", "quadrupole_coupling_size_MHz": 4.0, "highest_NQR_line_MHz": 2.02}, "K2": {"Vzz_1e21_V_per_m2": 4.75, "asymmetry": 0.54, "isotope": "39K", "quadrupole_coupling_size_MHz": 6.92, "highest_NQR_line_MHz": 3.62}, "K3": {"Vzz_1e21_V_per_m2": 4.64, "asymmetry": 0.52, "isotope": "39K", "quadrupole_coupling_size_MHz": 6.77, "highest_NQR_line_MHz": 3.53}, "O1": {"Vzz_1e21_V_per_m2": -1.88, "asymmetry": 0.74, "isotope": "17O", "quadrupole_coupling_size_MHz": 1.17, "highest_NQR_line_MHz": 0.322}, "O2": {"Vzz_1e21_V_per_m2": 1.49, "asymmetry": 0.08, "isotope": "17O", "quadrupole_coupling_size_MHz": 0.924, "highest_NQR_line_MHz": 0.277}, "I": {"Vzz_1e21_V_per_m2": -3.01, "asymmetry": 0.31, "Vzz_axis": "along b", "isotope": "127I", "quadrupole_coupling_size_MHz": 50.1, "highest_NQR_line_MHz": 14.8}}}, "ground_state": {"method": "r²SCAN+rVV10", "program": "dft", "energy_above_hull_meV_per_atom": 68, "magnetic_order": "none"}, "notes_on_the_results": {"notes": ["By Löwdin's projections, I's p orbital along the axis of Vzz holds 1.92 electrons, and the two across it 1.90 each on average. These counts move charge from anions to cations, so they compare only between sites with like neighbours, and to about 0.03 electron. In our tests an imbalance of under 0.2 electron followed the gradient poorly."]}, "run_times": {"this_property": ["r²SCAN+rVV10 single point with electric field gradients (13 atoms, 100 k-points): 18 s on 16 vCPUs (Intel Xeon).", "r²SCAN+rVV10 single point (13 atoms, 100 k-points): 18 s on 16 vCPUs (Intel Xeon).", "Together these used 9.6 vCPU-minutes."]}}